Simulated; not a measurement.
{"formula": "Tl4SeIF", "space_group": "P2_1/m", "property": "electric field gradients and quadrupole couplings", "method": {"name": "r²SCAN+rVV10", "program": "dft", "known_error": "In our tests on 74 crystals, 83 quadrupole couplings of various elements lay typically 10% from the measured ones, and within 25% four times in five, though small ones can be far off."}, "notes": ["The gradients are for atoms at rest. Vzz is the tensor's principal value of largest size. A coupling is the size of eQVzz/h, for the isotope's tabulated quadrupole moment Q (Stone, IAEA, INDC(NDS)-0833, 2021). A site's number counts its element's sites in the structure's order.", "Spin–orbit coupling is left out, which can move the gradients at and beside Tl and I. In our tests it moved some heavy elements' by next to nothing, and Bi's in Bi₂Se₃ by over half.", "We haven't compared a gradient at Tl1, Tl2 and Tl3 with measurement, so the known error doesn't cover it.", "The remaining notes are on the crystal's structure and ground state.", "Without spin–orbit coupling, a narrow gap in r²SCAN+rVV10 of a compound of Sb, Te, Hg or Tl can be too wide as well as too narrow.", "With spin–orbit coupling a gap in r²SCAN+rVV10 is usually too narrow, so it needn't be nearer the real one than the gap without."], "values": {"sites": {"Tl1": {"Vzz_1e21_V_per_m2": -23.5, "asymmetry": 0.53}, "Tl2": {"Vzz_1e21_V_per_m2": -7.86, "asymmetry": 0.47}, "Tl3": {"Vzz_1e21_V_per_m2": 8.23, "asymmetry": 0.78}, "Se": {"Vzz_1e21_V_per_m2": 2.55, "asymmetry": 0.68}, "I": {"Vzz_1e21_V_per_m2": 4.53, "asymmetry": 0.29, "Vzz_axis": "along b", "isotope": "127I", "quadrupole_coupling_size_MHz": 75.4, "highest_NQR_line_MHz": 22.2}, "F": {"Vzz_1e21_V_per_m2": -1.78, "asymmetry": 0.75}}}, "structure": {"cell": {"a": 6.586, "b": 6.954, "c": 10.152, "beta": 113.86}, "sites": [["Tl", "2e", 0.1001, 0.25, 0.4403], ["Tl", "2e", 0.1425, 0.25, 0.875], ["Tl", "4f", 0.3977, 0.0129, 0.2652], ["Se", "2e", 0.73, 0.25, 0.5317], ["I", "2e", 0.7289, 0.25, 0.0808], ["F", "2e", 0.3296, 0.25, 0.7098]], "relaxed_in": "r²SCAN+rVV10", "starting_structure": "a calculated one from the Alexandria database"}, "ground_state": {"method": "r²SCAN+rVV10", "program": "dft", "energy_above_hull_meV_per_atom": 34, "magnetic_order": "none"}, "notes_on_the_results": {"notes": ["By Löwdin's projections, I's p orbital along the axis of Vzz holds 1.72 electrons, and the two across it 1.75 each on average. These counts move charge from anions to cations, so they compare only between sites with like neighbours, and to about 0.03 electron. In our tests an imbalance of under 0.2 electron followed the gradient poorly."]}, "run_times": {"this_property": ["r²SCAN+rVV10 single point with electric field gradients (14 atoms, 90 k-points): 24 s on 16 vCPUs (Intel Xeon).", "r²SCAN+rVV10 single point (14 atoms, 90 k-points): 26 s on 16 vCPUs (Intel Xeon).", "Together these used 13 vCPU-minutes."]}}